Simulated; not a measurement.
{"formula": "AgIn3P2Te2", "space_group": "P-4m2", "property": "surface energy and band edges", "of": {"face": "(0 0 1)", "termination": "half a plane of Ag, with Te at 1.72 Å beneath it as cut"}, "method": {"name": "r²SCAN+rVV10 on a slab, with HSE06 for the band edges that are marked so", "program": "dft", "known_error": "In our tests on ten faces, ionisation energies were on average 0.4 eV off in HSE06 and 0.8 in r²SCAN, and up to 1.1 and 1.7 too low (MgO), and seven faces' affinities 0.3 and 0.4 eV off on average, and up to 0.9 and 1.2; the surface energy is untested."}, "notes": ["The cut leaves half of one plane on each side, and a face that ends in a whole plane can have very different values.", "The cut breaks 10.8 Ag–Te (2.75 Å) bonds per nm², for the two new faces together.", "The slab is bare and stoichiometric. A learned potential (PET-OMat) chose its cut and starting positions, from which r²SCAN+rVV10 relaxed it, with its middle held. A reconstruction may have been missed.", "The remaining notes are on the crystal's structure and ground state.", "The ground state's two gaps alone don't show whether spin–orbit coupling has inverted the bands.", "r²SCAN+rVV10 puts Cu's and Ag's filled d levels too high, so such a compound's gap is typically 0.6 to 1.1 eV too narrow, and can close.", "With spin–orbit coupling a gap in r²SCAN+rVV10 is usually too narrow, unless the bands are inverted, so it needn't be nearer the real one than the gap without."], "caution": "Some of these results are doubtful; see the notes after them.", "structure": {"cell": {"a": 4.301, "c": 12.629}, "sites": [["Ag", "1a", 0, 0, 0], ["In", "1d", 0, 0, 0.5], ["In", "2f", 0.5, 0.5, 0.2755], ["P", "2g", 0, 0.5, 0.3877], ["Te", "2g", 0, 0.5, 0.8642]], "relaxed_in": "r²SCAN+rVV10", "starting_structure": "a calculated one, made by putting other elements into a structure from the Materials Project or the Crystallography Open Database and relaxing it with the learned potential PET-OMat", "slab": {"atoms": 32, "thickness_A": 25.3, "surface_cell": {"a": 6.08, "b": 6.08, "gamma": 90.0}}}, "values": {"surface_energy_J_per_m2": 0.34, "ionisation_energy_eV": 4.78, "electron_affinity_eV": 4.45, "ionisation_energy_hse06_eV": 5.0, "electron_affinity_hse06_eV": 4.28, "gap_at_face_eV": 0.33, "tensile_surface_stress_averaged_over_directions_N_per_m": -0.2, "outer_atoms_move_out_from_slab_middle_A": {"Ag": -1.43}}, "ground_state": {"method": "r²SCAN+rVV10", "program": "dft", "energy_above_hull_meV_per_atom": 25, "magnetic_order": "none"}, "notes_on_the_results": {"notes": ["Relaxing moves Ag atoms by up to 1.4 Å, so the values are of a face that has rearranged, and may no longer end as it was cut.", "The values leave out spin–orbit coupling, which takes the crystal's gap from 0.33 to 0.21 eV, and can move both band edges. If it inverts the bands, the real face may have states that cross the gap."]}, "run_times": {"this_property": ["The learned potential PET-OMat, first guess at the structure, which DFT may not use (8 atoms): 13 s on 4 vCPUs (Intel Xeon).", "The learned potential PET-OMat, screening and relaxations of candidate slabs, 2 runs (at most 128 atoms): 58 s (1 face) and 4.4 min (14 faces) on 16 vCPUs.", "r²SCAN+rVV10 relaxation in a fixed cell, 2 runs (16 k-points, cell with vacuum): 27 s (16 atoms, 5 steps) and 53 s (32 atoms, 6 steps) on 4 vCPUs.", "r²SCAN+rVV10 relaxation in a fixed cell, 2 runs (8 k-points, cell with vacuum): 64 s (40 atoms, 5 steps) and 2.1 min (64 atoms, 7 steps) on 16 vCPUs (AMD EPYC).", "r²SCAN+rVV10 single point, 6 runs: from 15 s (16 atoms, 9 k-points, cell with vacuum) to 3.1 min (40 atoms, 10 k-points, cell with vacuum) on 4 vCPUs, summing to 5.8 min.", "r²SCAN+rVV10 single point (64 atoms, 10 k-points, cell with vacuum): 5 s on one H100 GPU.", "r²SCAN+rVV10 single point with band energies (32 atoms, 25 k-points, bands at 10 k-points, cell with vacuum): 2.5 min on 4 vCPUs (Intel Xeon Platinum 8259CL).", "r²SCAN+rVV10 single point with band energies (64 atoms, 10 k-points, bands at 14 k-points, cell with vacuum): 3.1 min on 16 vCPUs (Intel Xeon).", "HSE06 single point with band energies (8 atoms, 147 k-points, bands at 4 k-points): 37 s on 16 vCPUs (Intel Xeon).", "HSE06 single point, 2 runs: 1.7 min (8 atoms, 147 k-points) and 2.1 min (16 atoms, 9 k-points, cell with vacuum) on 16 vCPUs (AMD EPYC).", "r²SCAN+rVV10 single point with band energies (8 atoms, 147 k-points, bands at 1 k-point): 11 s on 4 vCPUs (Intel Xeon 6975P-C).", "r²SCAN+rVV10 single point (40 atoms, 3 k-points, cell with vacuum): 21 s on 16 vCPUs (Intel Xeon).", "HSE06 single point (40 atoms, 3 k-points, cell with vacuum): 2.9 min on 16 vCPUs (Intel Xeon).", "Together these used 5.8 vCPU-hours and 5 s of an H100.", "These runs were for 2 cuts of its faces together."]}}